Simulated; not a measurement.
{"formula": "Sn2Cl3F", "space_group": "C2/m", "property": "band gap", "method": {"name": "HSE06, without phonons or spin–orbit coupling, but for the values that name the coupling", "program": "dft", "known_error": "In our tests on 31 oxides and halides of Zn, Cd, Ga, In, Ge, Sn or Sb, HSE06's gap was nearly always narrower than the measured one, by 0.55 eV on average."}, "notes": ["HSE06's band edges were sought on its k-mesh, at points where the ground state's bands lie at or near their edges, and where its own levels pointed to a narrower gap. So a place that symmetry doesn't fix is usually taken from those bands, and is only rough.", "The change that spin–orbit coupling makes to the gap is from HSE06 made self-consistent with it.", "Coordinates of k are in the reciprocal axes of the conventional cell."], "structure": {"cell": {"a": 15.792, "b": 4.092, "c": 10.744, "beta": 115.07}, "sites": [["Sn", "4i", 0.1118, 0, 0.4614], ["Sn", "4i", 0.3752, 0, 0.1739], ["Cl", "4i", 0.1419, 0, 0.9999], ["Cl", "4i", 0.2706, 0, 0.3778], ["Cl", "4i", 0.4483, 0, 0.7648], ["F", "4i", 0.0642, 0, 0.6373]], "relaxed_in": "r²SCAN+rVV10", "starting_structure": "a calculated one from the Alexandria database"}, "values": {"band_gap_eV": 3.26, "gap_type": "indirect", "valence_top_at": "near k = (0.08, 0.23, 0)", "conduction_bottom_at": "zone-boundary point k = (1, 0, −0.5)", "least_direct_gap_eV": 3.48, "least_direct_gap_at": "near k = (0.8, 0, −0.4)", "band_gap_with_spin_orbit_eV": 3.24, "least_direct_gap_with_spin_orbit_eV": 3.45}, "ground_state": {"method": "r²SCAN+rVV10", "program": "dft", "energy_above_hull_meV_per_atom": 108, "band_gap_eV": 2.62, "band_gap_with_spin_orbit_eV": 2.59, "magnetic_order": "none"}, "run_times": {"this_property": ["HSE06 single point with band energies, 2 runs (12 atoms): 12 s (16 k-points, bands at 3 k-points) and 17 s (36 k-points, bands at 6 k-points) on 16 vCPUs (Intel Xeon).", "HSE06+SOC single point with band energies (12 atoms, 16 k-points, bands at 3 k-points): 2.0 min on 16 vCPUs (Intel Xeon).", "Together these used 41 vCPU-minutes."]}}